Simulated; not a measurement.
{"formula": "Pu2CuSi2", "space_group": "C2/m", "property": "Bader charges", "method": {"name": "r²SCAN, with Bader's analysis of the density", "program": "our DFT code", "known_error": "In our tests on over 100 crystals, our DFT code's and VASP's mean charges of an element differed by 0.01 e in the median, and by about 0.3 e at most, in perchlorates, where our DFT code's match a calculation with all the electrons."}, "notes": ["Sites are numbered by element in the order of the structure's list, and are given only where an element's atoms differ by 0.05 e or more.", "A Bader charge is not an oxidation state: in a salt it's usually smaller, and in an alloy it also counts how the atoms share the space.", "Our own script averages the atoms' charges, and gives any maximum of the density on a bond between two like atoms of a non-metal or metalloid to those atoms.", "Electrons between the atoms, as in an electride, count as an atom's unless the density has a maximum there.", "The values leave out spin–orbit coupling.", "The remaining notes are on the crystal's structure and ground state.", "A partly filled 5f shell has several states in r²SCAN, and a calculation can end in one that is up to 0.1 eV per atom above the lowest, with another gap and another ranking of the magnetic orders. In our tests, r²SCAN's volumes for metals with moments on plutonium ran from 6% too small to 10% too large.", "The ground state's moments on plutonium are the spins alone, without the orbital moments that spin–orbit coupling brings. The real moments on plutonium, and their order, may be quite different, and in many such metals they vanish.", "DFT can miss strong correlation in the 5f bands of plutonium, so the real states at the Fermi level may be quite different.", "r²SCAN can give a metal moments that are too large, or that the real one lacks, and can choose the wrong order."], "values": {"mean_charges_e": {"Pu": 1.1, "Cu": -0.39, "Si": -0.91}, "charges_of_unlike_sites_e": {"Pu1": 1.2, "Pu2": 1.0, "Si1": -0.73, "Si2": -1.09}, "mean_basin_volumes_Å3": {"Pu": 21.8, "Cu": 14.7, "Si": 19.8}}, "structure": {"cell": {"a": 10.4, "b": 4.264, "c": 10.092, "beta": 118.89}, "sites": [["Pu", "4i", -0.0007, 0, 0.1748], ["Pu", "4i", 0.1885, 0, 0.5919], ["Cu", "4i", 0.2761, 0, 0.1369], ["Si", "4i", 0.3593, 0, 0.9374], ["Si", "4i", 0.4995, 0, 0.6208]], "relaxed_in": "r²SCAN", "starting_structure": "a calculated one from the Alexandria database"}, "ground_state": {"method": "r²SCAN", "program": "our DFT code", "energy_above_hull_meV_per_atom": 8, "magnetic_order": "ferromagnetic"}, "notes_on_the_results": {"notes": ["The remaining notes are on the crystal's structure and ground state.", "Spin–orbit coupling takes the ground state's density of states at the Fermi level from 0.69 to 0.83 per eV per atom."]}, "run_times": {"this_property": ["Our DFT code, r²SCAN single point with Bader charges (10 atoms, 512 k-points, spin-polarised): 2.5 min on 16 vCPUs (Intel Xeon)."]}}